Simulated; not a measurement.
{"formula": "RbMn(CN)3", "space_group": "P2_1/c", "property": "electric field gradients and quadrupole couplings", "method": {"name": "r²SCAN", "program": "dft", "known_error": "In our tests on 74 crystals, none a known magnet or with a U, 83 quadrupole couplings lay typically 10% from the measured ones, but small ones can be far off, and in four salts with nearly degenerate d orbitals Fe's Mössbauer splittings were mostly 1.6 to 3 times too large."}, "notes": ["The gradients are for atoms at rest. Vzz is the tensor's principal value of largest size. A coupling is the size of eQVzz/h, for the isotope's tabulated quadrupole moment Q (Stone, IAEA, INDC(NDS)-0833, 2021). A site's number counts its element's sites in the structure's order.", "The gradients are those of the magnetic state, whose order, uneven filling of the orbitals or slight distortion can give a site a gradient or an asymmetry that the structure's symmetry forbids. Where it makes a site's atoms differ, the largest is given. An NQR line leaves out the hyperfine field of that order, which would split it.", "The remaining notes are on the crystal's structure and ground state.", "r²SCAN can choose the wrong magnetic order, or give one to a crystal that really has none."], "caution": "Some of these results are doubtful; see the notes after them.", "values": {"sites": {"Rb": {"Vzz_1e21_V_per_m2": -1.4, "asymmetry": 0.5, "isotope": "87Rb", "quadrupole_coupling_size_MHz": 4.52, "highest_NQR_line_MHz": 2.35}, "Mn1": {"Vzz_1e21_V_per_m2": 1.25, "asymmetry": 0.51, "Vzz_axis": "towards a neighbouring N", "isotope": "55Mn", "quadrupole_coupling_size_MHz": 9.96, "highest_NQR_line_MHz": 2.85}, "Mn2": {"Vzz_1e21_V_per_m2": 7.12, "asymmetry": 0.93, "Vzz_axis": "at 61° to its shortest bond (to C)", "isotope": "55Mn", "quadrupole_coupling_size_MHz": 56.8, "highest_NQR_line_MHz": 15.2}, "C1": {"Vzz_1e21_V_per_m2": -6.44, "asymmetry": 0.01}, "C2": {"Vzz_1e21_V_per_m2": -6.47, "asymmetry": 0.03}, "C3": {"Vzz_1e21_V_per_m2": -6.44, "asymmetry": 0.02}, "N1": {"Vzz_1e21_V_per_m2": -5.89, "asymmetry": 0.21, "isotope": "14N", "quadrupole_coupling_size_MHz": 2.91, "highest_NQR_line_MHz": 2.33}, "N2": {"Vzz_1e21_V_per_m2": -5.98, "asymmetry": 0.21, "isotope": "14N", "quadrupole_coupling_size_MHz": 2.96, "highest_NQR_line_MHz": 2.38}, "N3": {"Vzz_1e21_V_per_m2": -5.78, "asymmetry": 0.22, "isotope": "14N", "quadrupole_coupling_size_MHz": 2.85, "highest_NQR_line_MHz": 2.3}}}, "structure": {"cell": {"a": 6.989, "b": 7.459, "c": 12.346, "beta": 123.81}, "sites": [["Rb", "4e", 0.2272, 0.0632, 0.7471], ["Mn", "2a", 0, 0, 0], ["Mn", "2d", 0.5, 0, 0.5], ["C", "4e", 0.2548, 0.1528, 0.4731], ["C", "4e", 0.3227, 0.7152, 0.9719], ["C", "4e", 0.3644, 0.0103, 0.3151], ["N", "4e", 0.1074, 0.2475, 0.4575], ["N", "4e", 0.2154, 0.6546, 0.4547], ["N", "4e", 0.2849, 0.0204, 0.203]], "relaxed_in": "r²SCAN", "starting_structure": "a measured one from the Crystallography Open Database"}, "ground_state": {"method": "r²SCAN", "program": "dft", "energy_above_hull_meV_per_atom": 114, "magnetic_order": "ferrimagnetic"}, "notes_on_the_results": {"notes": ["By Löwdin's projections, Mn1's d orbitals hold 5.17 electrons, and dxy + dx²−y² − (dxz + dyz)/2 − dz² is +0.02, with z along the axis of Vzz; Mn2's d orbitals hold 5.79 electrons, and dxy + dx²−y² − (dxz + dyz)/2 − dz² is +0.41, with z along the axis of Vzz. These counts move charge from anions to cations, so they compare only between sites with like neighbours, and to about 0.03 electron. A positive imbalance makes Vzz more positive, but uneven p orbitals, which aren't counted, often outweigh it.", "Where the asymmetry is near 1, Vzz's sign and axis say little.", "The remaining notes are on the crystal's structure and ground state.", "Without a U, the gap in r²SCAN of a compound with moments on an open d shell can be several times too narrow."]}, "run_times": {"this_property": ["r²SCAN single point with electric field gradients (32 atoms, 72 k-points, spin-polarised): 71 s on 16 vCPUs (AMD EPYC).", "r²SCAN single point (32 atoms, 72 k-points, spin-polarised): 1.8 min on 16 vCPUs (AMD EPYC).", "Together these used 48 vCPU-minutes."]}}